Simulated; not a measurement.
{"formula": "Ca2Mg3H10", "space_group": "C2/m", "property": "band gap", "method": {"name": "HSE06, without phonons or spin–orbit coupling, but for the values that name the coupling", "program": "dft", "known_error": "In our tests on 150 semiconductors to which it gave 1 to 4 eV, HSE06 missed the measured gap by 0.3 eV on average, and was up to about 1 eV too narrow in ionic ones."}, "notes": ["HSE06's band edges were sought on its k-mesh, at points where the ground state's bands lie at or near their edges, and where its own levels pointed to a narrower gap. So a place that symmetry doesn't fix is usually taken from those bands, and is only rough.", "Coordinates of k are in the reciprocal axes of the conventional cell."], "values": {"band_gap_eV": 3.5, "gap_type": "indirect", "valence_top_at": "near k = (1, 0.27, 0)", "conduction_bottom_at": "zone-boundary point k = (0, 0, 0.5)", "least_direct_gap_eV": 3.69, "least_direct_gap_at": "near k = (1, 0.38, 0)", "band_gap_with_spin_orbit_eV": 3.5}, "structure": {"cell": {"a": 17.043, "b": 5.564, "c": 7.071, "beta": 110.32}, "sites": [["Ca", "4i", 0.1175, 0, 0.7188], ["Ca", "4i", 0.2232, 0, 0.3246], ["Mg", "4g", 0, 0.2406, 0], ["Mg", "4i", 0.3234, 0, 0.9722], ["Mg", "4i", 0.4233, 0, 0.549], ["H", "4e", 0.25, 0.25, 0], ["H", "4h", 0, 0.2603, 0.5], ["H", "4i", 0.0075, 0, 0.1937], ["H", "4i", 0.2567, 0, 0.6988], ["H", "4i", 0.3627, 0, 0.2571], ["H", "4i", 0.4816, 0, 0.8213], ["H", "8j", 0.117, 0.2206, 0.0413], ["H", "8j", 0.1559, 0.2486, 0.4807]], "relaxed_in": "r²SCAN", "starting_structure": "a calculated one from the Alexandria database"}, "ground_state": {"method": "r²SCAN", "program": "dft", "energy_above_hull_meV_per_atom": 41, "band_gap_eV": 3.04, "magnetic_order": "none"}, "notes_on_the_results": {"notes": ["Spin–orbit coupling doesn't change the gap in r²SCAN on this structure, and so is taken not to change HSE06's."]}, "run_times": {"this_property": ["HSE06 single point with band energies (30 atoms, 30 k-points, bands at 7 k-points): 19 s on 16 vCPUs (Intel Xeon).", "r²SCAN+SOC single point with band energies (30 atoms, 36 k-points, with a search for the band edges over many further k-points): 19 s on 16 vCPUs (Intel Xeon).", "Together these used 10 vCPU-minutes.", "Of these, the runs added for a study of the band edges with spin–orbit coupling (methods run: r²SCAN+SOC) used 5.1 vCPU-minutes.", "A calculation may also rest on runs that weren't added for it."]}}